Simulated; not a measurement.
{"formula": "Sc3VO6", "space_group": "R-3", "property": "dielectric response", "method": {"name": "PBEsol+U (U = 2.4 eV on V) perturbation theory, at 0 K, in its magnetic order", "program": "dft", "known_error": "In our tests of PBEsol on magnetic insulators, nearly all with a U, the electronic permittivity was typically 17% above the measured one (17 crystals, whose mean errors ran from 5 to 40%), and the static one typically 15% off, mostly too high, and at worst by about 43% (19, many measured at room temperature)."}, "notes": ["The indices and the reflectance, at normal incidence, hold well below the gap and above the vibrations, and the polarisability is by Clausius and Mossotti's relation. A single permittivity is a mean over directions, and the single index and the reflectance follow from the mean electronic permittivity. The principal indices are listed lowest first, and the birefringence is their spread.", "Tensors have x along a and y in the plane of a and b.", "The listed frequencies are harmonic, at Γ and transverse, with each degenerate set given once. Stability away from Γ wasn't calculated.", "The static permittivity is for a cell that keeps its shape, so it leaves out any part from a piezoelectric strain.", "The remaining notes are on the crystal's structure and ground state.", "In our tests on oxides, the gap in r²SCAN with a U missed measured ones by 0.5 eV on average, and was about as often too wide as too narrow.", "r²SCAN+U can choose the wrong magnetic order, or give one to a crystal that really has none."], "caution": "Some of these results are doubtful; see the notes after them.", "structure": {"cell": {"a": 8.817, "c": 10.244}, "sites": [["Sc", "18f", 0.0427, 0.2678, 0.2046], ["V", "3a", 0, 0, 0], ["V", "3b", 0, 0, 0.5], ["O", "18f", 0.0243, 0.2101, 0.4002], ["O", "18f", 0.027, 0.1873, 0.8768]], "relaxed_in": "r²SCAN+U (U = 1 eV on V)", "starting_structure": "a calculated one from the Alexandria database"}, "values": {"static_permittivity": 15.2, "electronic_permittivity": 5.0, "ionic_permittivity": 10.2, "refractive_index": 2.24, "principal_refractive_indices": [2.21, 2.238, 2.259], "birefringence": 0.049, "reflectance_below_the_gap": 0.146, "electronic_polarisability_Å3_per_formula_unit": 15.5, "static_permittivity_tensor": [[15.5, -0.6, -0.1], [-0.6, 15.7, -0.7], [-0.1, -0.7, 14.4]], "electronic_permittivity_tensor": [[5.02, -0.03, 0], [-0.03, 5.07, -0.07], [0, -0.07, 4.91]], "born_charges_e": [{"site": "Sc1", "mean": 3.84, "tensor": [[3.78, 0.03, -0.03], [0.05, 3.87, -0.25], [0.18, -0.17, 3.86]]}, {"site": "Sc2", "mean": 3.82, "tensor": [[3.85, 0.12, -0.15], [-0.07, 3.72, 0.03], [-0.25, 0.01, 3.88]]}, {"site": "Sc3", "mean": 3.78, "tensor": [[3.85, -0.24, 0.13], [-0.12, 3.89, 0.1], [0.04, -0.03, 3.61]]}, {"site": "V1", "mean": 3.23, "tensor": [[3.19, 0.38, 0.4], [0.4, 3.32, 0.32], [0.4, 0.37, 3.19]]}, {"site": "V2", "mean": 3.37, "tensor": [[3.66, -0.56, -0.07], [-0.32, 3.77, -0.73], [-0.32, -0.53, 2.69]]}, {"site": "O1", "mean": -2.47, "tensor": [[-2.15, 0.33, 0.43], [0.35, -2.29, 0.08], [0.5, 0.15, -2.97]]}, {"site": "O2", "mean": -2.47, "tensor": [[-2.29, 0, 0.36], [0.04, -3.05, 0.5], [0.28, 0.4, -2.06]]}, {"site": "O3", "mean": -2.49, "tensor": [[-3.01, -0.21, -0.4], [-0.22, -2.33, -0.02], [-0.38, -0.18, -2.12]]}, {"site": "O4", "mean": -2.47, "tensor": [[-2.99, 0.44, 0.09], [0.41, -2.14, 0.34], [0.02, 0.36, -2.27]]}, {"site": "O5", "mean": -2.38, "tensor": [[-2.26, -0.04, -0.33], [-0.23, -2.15, -0.31], [-0.37, -0.31, -2.74]]}, {"site": "O6", "mean": -2.47, "tensor": [[-2.2, -0.35, -0.25], [-0.26, -3.09, -0.26], [-0.06, -0.17, -2.12]]}], "infrared_active_frequencies_cm-1": [146, 147, 163, 208, 213, 232, 268, 298, 301, 314, 319, 339, 343, 346, 359, 377, 382, 395, 409, 415, 420, 448, 451, 455, 510, 516, 521, 587, 613, 619], "permittivity_that_each_adds": [0.0, 0.02, 0.05, 0.05, 0.01, 0.1, 0.19, 0.97, 0.48, 0.14, 0.31, 0.24, 0.76, 0.3, 0.19, 0.77, 1.31, 0.57, 0.19, 0.37, 0.74, 0.54, 0.56, 0.69, 0.13, 0.15, 0.16, 0.13, 0.05, 0.04], "other_optical_frequencies_cm-1": [206, 223, 226, 239, 244, 247, 294, 299, 314, 323, 347, 355, 365, 373, 386, 397, 405, 422, 442, 475, 483, 529, 543, 611, 621, 648, 685], "highest_polar_longitudinal_frequency_cm-1": 718}, "ground_state": {"method": "r²SCAN+U", "program": "dft", "energy_above_hull_meV_per_atom": 3, "magnetic_order": "ferromagnetic", "kind_of_order_is_decided_in_this_method": false}, "notes_on_the_results": {"notes": ["Perturbation theory here doesn't take r²SCAN+U with spin, so the crystal was relaxed again in PBEsol+U, with a U of 2.4 eV on V. These results are for that crystal, and the structure that is given is the one from which it began. The new cell is 1.3% smaller, with the space group P-1, and its gap on the k-mesh is 1.36 eV. Any axes, sites and symmetries in these results are that group's.", "Of the 10.2 that the ions add to the mean permittivity, 1.31 comes from the vibration at 382 cm⁻¹ (kinetic energy 77% O, 12% V and 11% Sc) and 0.97 from that at 298 cm⁻¹ (52% O, 31% Sc and 17% V). The lowest vibration that adds 0.1 or more is at 268 cm⁻¹ (62% V and 32% Sc), and adds 0.19. The polar vibrations' mean frequency, weighted by what each adds and taken over inverse squares, is 366 cm⁻¹.", "The lowest optical vibration's kinetic energy is 53% Sc, 30% O and 17% V, and the highest one's 98% O.", "With so narrow a gap the electronic permittivity can be far off.", "The remaining notes are on the crystal's structure and ground state.", "The magnetic order is undecided, since the lowest states are too close to rank with confidence.", "The gap depends on the order: in r²SCAN+U and on the same k-points, another state, with opposed spins and no net moment, has a gap that is 0.17 eV wider."]}, "run_times": {"this_property": ["PBEsol+U single point, 10 runs (20 atoms, spin-polarised): from 13 s (54 k-points) to 91 s (3×3×3 k-mesh, light settings) on 4 vCPUs, summing to 5.7 min.", "PBEsol+U single point, 2 runs (20 atoms, 54 k-points, spin-polarised): 43 to 73 s each on 16 vCPUs (AMD EPYC).", "PBEsol+U search for the lowest filling of the orbitals, 3 runs (20 atoms, spin-polarised, light settings): from 86 s (16 k-points) to 3.0 min (3×3×3 k-mesh) on 4 vCPUs, summing to 6.5 min.", "PBEsol+U relaxation, 4 runs (20 atoms, spin-polarised): from 1.7 min (54 k-points, 7 steps) to 13 min (48 k-points, 24 steps) on 16 vCPUs (AMD EPYC), summing to 22 min.", "PBEsol+U relaxation, with its SCF unconverged (20 atoms, 48 k-points, spin-polarised, 13 steps): 6.3 min on 16 vCPUs (Intel Xeon).", "PBEsol+U single point with band energies, 2 runs (20 atoms, 168 k-points, spin-polarised): 20 s (bands at 60 k-points) and 32 s (bands at 176 k-points) on 16 vCPUs (AMD EPYC).", "PBEsol+U DFPT Γ-point phonons, permittivity and Born charges with their ground state (20 atoms, 108 k-points, 144-point k-mesh for the field's response in a reduced basis, spin-polarised): 43 min on 16 vCPUs (AMD EPYC).", "Together these used 21 vCPU-hours."]}}